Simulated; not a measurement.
{"fragment": "Ir(hfac)(CO)2", "formula": "IrC7HO4F6", "covered_by": "O*, 10 in the cell, or 5.5 a nm²", "abbreviations": {"hfac": "hexafluoroacetylacetonate, C5HO2F6"}, "face": "Ir(211)", "about": "Part of a network of reactions for the thermal atomic layer deposition of Ir on itself. The slab was cut from the crystal at rev-vdW-DF2's lattice (a = 3.859 Å), and is 8.5 Å thick, with its lowest 50% of atoms held. It has (111) terraces three atoms wide, between (100) steps. In rev-vdW-DF2's tests of this slab with Cl, CO and an adatom, a finer k-mesh than the energies' moved an energy of adsorption by up to 0.008 eV (0.4%), a wider cell (where the site was the same) by 0.009 eV (0.5%), and more held layers by 0.02 eV (1.2%), where the percentages are of those energies' mean size.", "method": "Plane-wave PAW DFT in our DFT code. rev-vdW-DF2 made the structures and vibrations, from starts that learned potentials proposed, and r²SCAN+rVV10, optB88-vdW and RPBE are single points on those structures. optB88-vdW is close kin to rev-vdW-DF2, so their agreement shows little. RPBE has no dispersion, so it binds large fragments too weakly, to the slab and to each other. A star marks what is adsorbed. Energies are electronic, with no zero-point energy unless they say so. PET-MAD ran with D3 dispersion. The slab is Ir120, with its lowest 60 atoms held, in a cell of 1.82 nm² by 27.5 Å, with a dipole correction. Its k-mesh is 2×2 shifted for structures and 2×2 shifted for energies, which are extrapolated from a Gaussian smearing of 0.2 eV. Each energy had a search for lower electronic states. rev-vdW-DF2's also tested for a magnet, and the other methods have spin only where it found one. In a bond or a structure the slab's atoms are marked (s) and the layer's (l), and z is from the slab's highest atom under the layer alone. Atoms count as bonded within 1.22 times the sum of their covalent radii plus 0.1 Å, and hollows of different stacking aren't told apart. Wavenumbers are with the slab held still, so by the reduced mass the stretch of a bond to one of its atoms is too low, by up to about half where that atom is much the lighter. The layer is held still too, so the stretch of a heavy atom's bond to one of its light atoms can be several times too low. The layer's copies are spectators, and whatever the equation names is added to them. Every structure has that same count, which stay whole on the slab but are arranged anew, and its energy is taken against the layer alone, as its own search arranged it, which needn't be the lowest way. What is added can squeeze the spectators into the rest of a small cell, which can cost more than on a wide face at this coverage. Only a metal atom that is added, bare or in a complex, may bond to spectators, and not if one of its ligands is their like. Any other bond to one counts as another species, and so as another step. Whether such a layer would form, or last at a process's temperature, isn't tested here.", "the_layer_alone_in_rev-vdW-DF2": {"copies_by_their_bonds": {"O to 2 Ir": 9, "O to 3 Ir": 1}}, "known_errors": ["Against 9 binding energies of H, O and small molecules on Ru, Rh and Ir, derived from measurements, the mean absolute error was 0.33 eV (29% of the mean size) in rev-vdW-DF2, 0.49 (43%) in r²SCAN+rVV10, 0.33 (29%) in optB88-vdW and 0.29 (25%) in RPBE. In rev-vdW-DF2, all of them were too strong. RPBE's error is mostly that of NH₃ and two alkanes, which it binds too weakly or not at all. In rev-vdW-DF2, 7 differences between them of over 0.2 eV (0.61 on average) were 25% off, and 100% had the right sign. So rev-vdW-DF2 missed our pass mark (0.2 eV and 25%, with differences under 50% off and 85% right in sign). Trends between faces are barely tested. No measured case had a halogen, a precursor or a large ligand, or was on Mo or a compound.", "In all 26 whole reactions that were checked against tabulated enthalpies (of metal halides, carbonyls and RuO₄), all four methods put the way from the gaseous precursor to the film too far uphill, by a mean 1.6 to 1.9 eV a molecule (47% to 57% of the mean size). Their spread doesn't show this error, and how it's shared among the steps is unknown.", "That check is of clean faces. Among spectators only two values were checked, water's binding among O on Ru and CO's barrier to burning among O on Rh (with 0.44 of a layer, against the measured 0.5), and the mean absolute error was 0.18 eV (20% of the mean size) in rev-vdW-DF2, 0.33 (37%) in r²SCAN+rVV10, 0.18 (21%) in optB88-vdW and 0.27 (30%) in RPBE. These are too few for a pass.", "A lower arrangement may exist. A fragment that is no step's reactant has seldom had such a start.", "Of 161 random states and tops on covered faces, a search twice as long from another seed found one lower by over 0.1 eV for 29 (18%), by 1.12 eV at most, and only a higher one for 25. It found one for 1 of the 2 that had none.", "In 14 random cases with no spin in the narrower cells, VASP's r²SCAN+rVV10 gave the saddles' heights over their two ends within 0.008 eV of this program's on average (1.0% of their mean size), and 0.04 eV at worst."], "search": "The learned potential PET-MAD relaxed 56 starts, and then 32 changes to the lowest. The starts brought the free molecule down onto the layer or into a hole in it, or took its poses from the clean face, so a lower form may lie behind a barrier. Another learned potential relaxed the lowest again. DFT relaxed 6 of the proposed structures.", "reaction": "Ir(hfac)(CO)2(g) → Ir(hfac)(CO)2*", "its_energy_eV": {"covered": {"rev-vdW-DF2": -1.71, "r²SCAN+rVV10": -2.59, "optB88-vdW": -1.63, "RPBE": 1.43, "range": "4.02 eV, 218% of their mean size (0.96 eV without RPBE)", "signs": "differ, but only by RPBE's"}, "clean": {"rev-vdW-DF2": -4.2, "r²SCAN+rVV10": -5.01, "optB88-vdW": -4.12, "RPBE": -1.64}}, "rise_from_the_clean_face_eV": {"rev-vdW-DF2": 2.49, "r²SCAN+rVV10": 2.42, "optB88-vdW": 2.49, "RPBE": 3.08, "range": "0.66 eV, 25% of their mean size (0.07 eV without RPBE)", "signs": "agree"}, "entrance": "PET-MAD pressed the molecule through the layer onto the slab and lifted it off in several ways, and DFT relaxed only the highest point of the lowest one or two, with the height of its centre held and springs that keep its bonds from stretching far, which can raise it. A point whose layer then moved by over 0.8 Å is passed over, so the easiest way in may be lower. It lay 3.9 Å from the slab, and at -0.26 eV against the free molecule in rev-vdW-DF2. So no clear barrier over the gas was seen, but the potential may hide one further in. The layer moved by up to 0.3 Å in that relaxation, so a point further in may lie higher.", "in_rev-vdW-DF2": {"bonded": "Ir to 5 Ir; C to 1 Ir (×3); O to 1 Ir", "bonded_on_the_clean_face": "Ir to 5 Ir; C to 1 Ir (×4); O to 1 Ir", "bonds_to_the_slab_Å": {"Ir1–Ir(s)": [2.61, 2.69, 2.71, 2.81, 2.91], "C4–Ir(s)": [2.11], "O6–Ir(s)": [2.12], "C8–Ir(s)": [2.14], "C10–Ir(s)": [2.2]}, "own_bonds_Å": {"Ir1–C2": 1.87, "C2–O3": 1.15, "Ir1–C4": 2.02, "C4–O5": 1.17, "O6–C7": 1.25, "C7–C8": 1.45, "C8–C10": 1.5, "Ir1–O11": 2.1, "C10–O11": 1.31, "C10–C12": 1.55, "C12–F13": 1.35, "C12–F14": 1.37, "C12–F15": 1.33, "C7–C16": 1.55, "C16–F17": 1.35, "C16–F18": 1.35, "C16–F19": 1.33}, "bader_charge_e": -0.29, "bader_charges_e": {"Ir1": 0.55, "C2": 1.02, "O3": -1.07, "C4": 0.85, "O5": -1.04, "O6": -1.03, "C7": 0.88, "C8": -0.11, "C10": 0.66, "O11": -1.0, "C12": 1.77, "F13": -0.61, "F14": -0.63, "F15": -0.62, "C16": 1.81, "F17": -0.61, "F18": -0.61, "F19": -0.61}, "work_function_eV": {"the_layer_alone": 6.59, "with_it": 6.36}, "wavenumbers_cm-1": "27 30 38 53 61 74 76 81 83 92 101 127 130 160 168 181 198 215 221 255 288 353 359 382 401 435 449 457 463 474 480 498 504 510 552 576 618 651 701 720 780 832 937 996 1043 1070 1089 1129 1149 1187 1213 1245 1357 1526 1847 2026 3054", "to_the_nearest_spectators_Å": ["F15–O(l) 2.72", "O5–O(l) 2.91", "C7–O(l) 3.08"], "structure_Å": "Ir1 0.00 0.00 0.77; C2 -0.04 1.55 1.81; O3 -0.06 2.51 2.44; C4 1.91 -0.42 1.27; O5 2.51 -0.78 2.21; O6 -3.22 0.48 1.85; C7 -3.50 -0.65 2.29; C8 -2.89 -1.90 1.92; H9 -3.47 -2.78 2.19; C10 -1.42 -2.08 2.14; O11 -0.59 -1.11 2.45; C12 -1.07 -3.34 2.97; F13 -1.47 -3.13 4.25; F14 -1.75 -4.46 2.55; F15 0.23 -3.61 2.97; C16 -4.59 -0.70 3.39; F17 -4.03 -1.12 4.55; F18 -5.54 -1.59 3.03; F19 -5.16 0.49 3.58; Ir(s) -0.20 1.12 -1.59; Ir(s) 0.35 -1.57 -1.55; Ir(s) 2.26 0.18 -0.71; Ir(s) -2.45 0.69 -0.12; Ir(s) -1.95 -2.03 0.00; O(l) 0.44 -4.44 0.38; O(l) 4.82 0.75 1.32; O(l) -5.63 0.05 0.17"}, "doubts": ["Some of these results are doubtful; see the notes after them."], "notes_on_the_results": {"doubts": ["In rev-vdW-DF2 1 of 4 starts of Ir(hfac)(CO)2* on the clean face didn't stay as they were. The lowest of those became Ir(hfac)(CO)* + CO*, 0.40 eV below the given state, which may be short-lived."]}, "run_times": ["a search for a fragment's layers with the learned potential PET-MAD (158 atoms): 4,424 s on 16 vCPUs (AMD EPYC).", "anneals by molecular dynamics, and relaxations with a learned potential, and not DFT (130 atoms): 106 s on one shared H100.", "relaxations with a learned potential, and not DFT, 2 runs (130 to 149 atoms): 1 to 3 s each on one shared H100.", "rev-vdW-DF2 relaxation of a slab in our DFT code, 11 runs (130 to 149 atoms): 204 to 1,354 s each on 16 vCPUs (AMD EPYC, Intel Xeon).", "rev-vdW-DF2 single point on a slab in our DFT code, with a search for lower electronic states, 6 runs (130 to 149 atoms): 92 to 713 s each on 16 vCPUs (AMD EPYC, Intel Xeon).", "a search for a fragment's poses with the learned potential PET-MAD (139 atoms): 3,022 s on 16 vCPUs (AMD EPYC).", "a search for a fragment's poses among spectators with the learned potential PET-MAD (149 atoms): 1,537 s on 16 vCPUs (AMD EPYC).", "r²SCAN+rVV10 single point on a slab in our DFT code, with a search for lower electronic states, 4 runs (130 to 149 atoms): 265 to 667 s each on 16 vCPUs (AMD EPYC, Intel Xeon).", "optB88-vdW single point on a slab in our DFT code, with a search for lower electronic states, 4 runs (130 to 149 atoms): 115 to 159 s each on 16 vCPUs (AMD EPYC, Intel Xeon).", "RPBE single point on a slab in our DFT code, with a search for lower electronic states, 4 runs (130 to 149 atoms): 100 to 243 s each on 16 vCPUs (AMD EPYC, Intel Xeon).", "rev-vdW-DF2 force constants of an adsorbate by finite differences in our DFT code, 4 runs (149 atoms): 1,383 to 3,270 s each on 16 vCPUs (AMD EPYC, Intel Xeon).", "a run of our DFT code that needed more memory, 2 runs (149 atoms): 372 to 978 s each on 16 vCPUs (AMD EPYC, Intel Xeon).", "rev-vdW-DF2 relaxation with a molecule's height held in our DFT code, with the learned potential PET-MAD choosing the steps (149 atoms): 508 s on 32 vCPUs (AMD EPYC).", "rev-vdW-DF2 relaxation with a molecule's height held in our DFT code, with the learned potential PET-MAD choosing the steps (149 atoms): 2,086 s on 16 vCPUs (Intel Xeon).", "rev-vdW-DF2 single point on a slab in our DFT code, with a search for lower electronic states (149 atoms): 460 s on 32 vCPUs (AMD EPYC)."]}